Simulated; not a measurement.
{"step": "Ga–O + H₂O → Ga–OH + H–O", "site": "one of the stack's own Ga–O bonds", "place": "2.2 Å into the amorphous InGa₃Zn₂O₈ from interface 1, amorphous InGa₃Zn₂O₈ under amorphous HfO₂", "stack": "amorphous HfO₂ on amorphous InGa₃Zn₂O₈", "series": ["the reactions of one bond (at Ga21–O227, one of the stack's own Ga–O bonds) in a stack of amorphous HfO₂ on amorphous InGa₃Zn₂O₈, by the reagent", "the step X–Y + H₂O → X–OH + H–Y (X and Y are the bond's own atoms), at the bonds of one interface in a stack of amorphous HfO₂ on amorphous InGa₃Zn₂O₈, at interface 1, amorphous InGa₃Zn₂O₈ under amorphous HfO₂"], "model": "The clean cell has 260 atoms and is 11.0 × 11.0 Å in the plane. It repeats 14 Å of amorphous InGa₃Zn₂O₈ and 12 Å of amorphous HfO₂, with no vacuum. The periodic stack has 14 Å of amorphous InGa₃Zn₂O₈ and 12 Å of amorphous HfO₂, with two abrupt interfaces and no hydrogen. Both glasses were melted and quenched together, with walls to keep their cations from mixing, on the learned potential NEP89, and then annealed on the learned potential PET-MAD, while a restraint kept the layers from polarising along the normal. This one was chosen from 8 that r²SCAN relaxed, by their energies, gaps, built-in fields and odd coordinations. It was quenched as InGaZnO₄, and Ga then replaced half of the In, evenly in depth and on the sites with fewer neighbours. r²SCAN aged it by keeping whichever of 601 local disturbances lowered it, and relaxed its atoms and its period at a fixed area. The glass rearranged on that replacement, with atoms moving by up to 2.3 Å, so a site may have other neighbours than in the InGaZnO₄ stack. It is one model of many possible local structures.", "method": "Plane-wave PAW DFT in our DFT code, with waves that fade out about a cutoff of 510 eV and end at 561, the one k-point (¼, ¼, ¼) and 0.01 eV of Gaussian smearing. A model of springs sketched routes for this step, with its possible partners and the sides from which they meet. A learned potential followed those, and proposed 3 routes. The meta-GGA r²SCAN took a single point at each one's top, and relaxed the ends of each, with all atoms free in a fixed lattice. It ran a climbing-image nudged elastic band of five inner images on 1 of them. The screened hybrid HSE06 then relaxed that route's ends and band again. The values in the double range-separated hybrid HISS are single points on HSE06's structures. The values in r²SCAN+rVV10 and the GGA RPBE are single points on r²SCAN's structures. The periodic images of each stage's fitted dipole are removed by this study's own model of layered dielectrics. Every functional's start, top and end were solved with a search for lower electronic states. This is one step at one site of one model, and another mechanism can be lower. The energies have no vibrations, tunnelling or temperature.", "known_errors": "Against 10 measured activation energies of H₂'s reaction with dangling bonds and of the H's loss, with zero-point terms, HSE06 was 0.35 eV off on average (16% of their size). That missed our marks, but beat predicting no change between like cases. The others' mean misses were: HISS 0.36 eV (17%), r²SCAN 0.39 eV (18%). At the Si and Ge of a channel, its barriers counted from H₂ in the gas were on average 0.33 eV too low (21%), and its energies to free an H atom 0.48 eV too high (18%). Some of the measured barriers count from H₂ dissolved in the oxide, which could move that first error by 0.1 eV (6%) either way. Those are all in Si, SiGe, SiC or SiO₂, and no other material's, passivant's or step's energy was checked. In 162 cases drawn at random, a wider search from another seed found a top over 0.1 eV lower in r²SCAN for 11, by up to 1.05 eV (65% of its barrier). In 124 cases, VASP's r²SCAN barrier on the same structures differed by 0.01 eV on average (0.9%).", "notes": ["In HSE06 the program warned that an end may lie above its minimum, which would make the barrier from it too low.", "In HSE06 and r²SCAN an atom over 5 Å away moves by over 0.4 Å between the ends, so the energies may include a change in the stack itself.", "The two paths differ in whether Ga2–O91, Zn51–O227, In23–O91, O136–Hf147, Zn51–O95 and O64–Hf180 change, so some of the functionals' spread may come from that."], "conventions": "The reaction energy is the end's less the start's. Each is this route's own local minimum, with the reactants or the products side by side, and their lowest form can lie well under it. Atoms keep their numbers in the clean stack, but for added ones and the site's own H, which follow those, and z runs across the layers. Each near atom is given in one periodic image, so a bond may cross the cell's edge. An IAO charge is an atom's charge in our DFT code's intrinsic atomic orbitals.", "bonds_in_HSE06": {"broken": ["Ga2–O91", "Zn57–O85", "O64–Hf173", "O114–Hf161", "Hf178–O261", "O261–H263"], "formed": ["Ga21–O261", "In23–O91", "Zn60–O213", "O85–Hf161", "O89–Hf173", "O136–Hf147", "O227–H263"]}, "reverse_barrier_eV": {"HSE06": 0.51, "HISS": 0.43, "r²SCAN": 0.54, "r²SCAN+rVV10": 0.53, "RPBE": 0.59}, "eV over the neutral site alone and H₂O in the gas": {"start": {"HSE06": 0.03, "HISS": -0.16, "r²SCAN": -0.15, "r²SCAN+rVV10": -0.4, "RPBE": 1.0}, "top": {"HSE06": 0.58, "HISS": 0.38, "r²SCAN": 0.4, "r²SCAN+rVV10": 0.14, "RPBE": 1.66}, "end": {"HSE06": 0.07, "HISS": -0.05, "r²SCAN": -0.14, "r²SCAN+rVV10": -0.39, "RPBE": 1.07}}, "agreement_of_the_functionals": {"spread_of_the_barrier": "0.12 eV, or 22% of HSE06's barrier", "all_give_the_reaction_energy_one_sign": true}, "paths": {"HSE06": {"distance_along_it_angstrom": [0.0, 0.49, 2.34, 3.89, 5.83, 7.15, 8.3], "uncorrected_energy_eV": [0.0, 0.0, 0.2, 0.4, 0.61, 0.4, 0.05], "lengths_angstrom": {"Ga2–O91": [2.05, 2.09, 2.27, 2.59, 2.67, 2.67, 2.53], "Ga21–O227": [3.58, 3.67, 3.77, 3.84, 3.88, 3.64, 3.71], "Ga21–O261": [4.19, 4.22, 3.97, 3.68, 3.05, 2.12, 1.94], "In23–O91": [2.61, 2.49, 2.31, 2.21, 2.19, 2.2, 2.22], "Zn57–O85": [1.96, 1.96, 1.98, 3.02, 3.69, 3.89, 4.02], "Zn60–O213": [3.14, 3.11, 3.07, 2.95, 2.58, 2.24, 2.1], "O64–Hf173": [2.14, 2.14, 2.77, 2.92, 2.95, 2.96, 2.96], "O85–Hf161": [3.7, 3.64, 3.08, 2.22, 2.08, 2.02, 2.0], "O89–Hf173": [2.99, 2.97, 2.31, 2.23, 2.21, 2.21, 2.24], "O114–Hf161": [2.7, 2.9, 3.52, 4.13, 4.23, 4.13, 3.98], "O136–Hf147": [3.07, 2.99, 3.11, 2.95, 2.78, 2.7, 2.58], "Hf178–O261": [2.37, 2.41, 3.13, 3.65, 4.18, 4.83, 4.9], "O227–H263": [1.41, 1.44, 1.53, 1.57, 1.49, 1.28, 0.98], "O261–H263": [1.05, 1.04, 1.0, 1.0, 1.02, 1.15, 1.75]}}, "r²SCAN": {"distance_along_it_angstrom": [0.0, 1.51, 3.05, 4.45, 5.91, 7.31, 8.45], "uncorrected_energy_eV": [0.0, 0.15, 0.39, 0.45, 0.6, 0.29, 0.01], "lengths_angstrom": {"Ga21–O227": [3.89, 3.8, 3.82, 3.82, 3.85, 3.61, 3.72], "Ga21–O261": [4.18, 4.07, 3.7, 3.61, 3.06, 2.09, 1.94], "Zn51–O95": [2.71, 2.3, 2.16, 2.15, 2.29, 2.43, 2.11], "Zn51–O227": [2.03, 2.08, 2.1, 2.02, 1.99, 2.0, 2.4], "Zn57–O85": [1.97, 1.97, 2.19, 3.34, 3.84, 4.0, 4.04], "Zn60–O213": [3.17, 3.06, 3.02, 2.7, 2.31, 2.15, 2.08], "O64–Hf173": [2.11, 2.51, 2.87, 2.9, 2.88, 2.9, 2.94], "O64–Hf180": [2.95, 2.46, 2.31, 2.33, 2.36, 2.34, 2.3], "O85–Hf161": [3.7, 3.36, 2.55, 2.14, 2.06, 2.02, 2.0], "O89–Hf173": [2.9, 2.44, 2.26, 2.24, 2.24, 2.25, 2.25], "O114–Hf161": [2.82, 3.25, 3.92, 4.2, 4.19, 4.09, 3.94], "Hf178–O261": [2.44, 2.91, 3.55, 3.71, 4.11, 4.79, 4.88], "O227–H263": [1.57, 1.54, 1.58, 1.61, 1.54, 1.27, 0.99], "O261–H263": [1.02, 1.01, 1.0, 1.0, 1.02, 1.17, 1.76]}}}, "hydrogen's_vibrations_in_r²SCAN": {"moving_atoms_with_all_others_held": ["H263"], "harmonic_modes_per_cm": {"start": [1049, 1348, 2542], "top": [998, 1363, 2621], "end": [796, 1105, 3204]}, "note": "The top's unstable mode needs atoms that are held here, so it isn't among these, and the top's zero-point term keeps a mode too many.", "zero_point_energy_to_add_eV": {"barrier": {"H": 0.003, "D": 0.002}, "reverse_barrier": {"H": -0.008, "D": -0.005}, "reaction_energy": {"H": 0.01, "D": 0.007}}}, "electrons_in_HSE06": {"gap of amorphous InGa₃Zn₂O₈, eV": 2.86, "start": {"iao_charges": {"O261": -0.79, "H262": 0.39, "H263": 0.37, "Ga21": 1.02, "O227": -0.89}}, "top": {"iao_charges": {"O261": -0.82, "H262": 0.38, "H263": 0.38, "Ga21": 1.06, "O227": -0.93}}, "end": {"iao_charges": {"O261": -0.86, "H262": 0.36, "H263": 0.38, "Ga21": 1.04, "O227": -0.8}}}, "ends_in_HSE06": {"start": [{"atom": "O261", "bonds_angstrom": {"H262": 0.972, "H263": 1.052, "Zn57": 2.137, "Hf178": 2.372}, "bond_angles_degrees": [89.0, 103.0, 103.1, 104.7, 109.2, 142.9]}, {"atom": "H262", "bonds_angstrom": {"O261": 0.972}}, {"atom": "H263", "bonds_angstrom": {"O261": 1.052}}, {"atom": "Ga21", "bonds_angstrom": {"O85": 1.76, "O213": 1.843, "O197": 1.846, "O251": 1.891}, "bond_angles_degrees": [85.1, 104.4, 105.5, 105.7, 111.0, 137.8]}, {"atom": "O227", "bonds_angstrom": {"Ga12": 1.844, "In26": 2.145, "Zn51": 2.182}, "bond_angles_degrees": [98.9, 107.4, 117.6]}], "end": [{"atom": "O261", "bonds_angstrom": {"H262": 0.974, "Ga21": 1.937, "Zn57": 2.1}, "bond_angles_degrees": [104.6, 107.6, 132.2]}, {"atom": "H262", "bonds_angstrom": {"O261": 0.974}}, {"atom": "H263", "bonds_angstrom": {"O227": 0.982}}, {"atom": "Ga21", "bonds_angstrom": {"O213": 1.911, "O85": 1.911, "O251": 1.926, "O261": 1.937, "O197": 1.951}}, {"atom": "O227", "bonds_angstrom": {"H263": 0.982, "Ga12": 1.902, "In26": 2.228}, "bond_angles_degrees": [102.1, 108.9, 125.7]}]}, "near_atoms_in_HSE06_angstrom": {"start": {"H263": [-0.24, -0.82, 0.34], "O261": [-0.2, -0.9, 1.39], "O227": [-0.31, -0.84, -1.07], "H262": [-1.1, -0.91, 1.74], "Zn51": [-1.19, -2.82, -0.83], "Zn57": [0.6, 0.99, 1.99], "O191": [-3.01, 0.02, -0.4], "O237": [2.25, 0.74, 1.01], "In26": [-1.91, 0.11, -2.15], "Ga12": [1.3, -1.05, -1.94], "O212": [2.61, -1.4, -0.68], "Ga21": [-0.5, 2.72, -0.7], "O113": [1.82, -2.75, 1.63], "O197": [0.49, 2.62, -2.26], "Zn41": [-2.66, 1.57, 0.74], "O257": [-2.34, -2.84, 0.76], "O85": [-0.72, 1.76, 0.76], "O251": [-1.98, 2.33, -1.8], "O114": [0.14, -4.12, -0.06], "O112": [1.62, 0.27, -3.18], "Ga11": [-3.53, -1.56, 0.24], "O193": [1.75, -0.75, 3.24], "O117": [-1.5, -1.67, 3.32], "O95": [-2.23, -1.97, -2.67], "In23": [2.1, -3.51, -0.39], "Hf178": [0.46, -2.35, 3.15], "Zn60": [2.05, 3.85, 1.09], "O84": [-3.38, 1.32, 2.53], "O196": [1.09, -2.72, -2.58], "Ga29": [-1.06, 2.78, -3.55], "O213": [-0.75, 4.47, -0.18], "Ga2": [4.52, -1.76, -0.96], "O91": [4.27, -2.72, 0.84], "Hf161": [-1.03, 5.3, 1.79], "Ga33": [-0.04, -5.35, -1.42], "Hf147": [4.39, -4.44, 1.75], "O64": [-3.55, 3.13, 5.15], "O136": [-5.27, 4.14, 3.08], "O89": [-5.22, -3.69, 3.14], "Hf173": [-3.64, 4.92, 3.97]}, "top, those over 0.1 Å from the start": {"H263": [0.0, 0.0, 0.0], "O261": [-0.26, 0.51, 0.85], "O227": [-0.05, -0.71, -1.31], "H262": [-1.13, 0.15, 1.06], "Zn51": [-0.93, -2.42, -0.75], "Zn57": [0.95, 0.85, 2.4], "O191": [-2.72, 0.07, -0.31], "O237": [2.43, 0.69, 1.08], "In26": [-1.79, 0.18, -2.21], "Ga12": [1.53, -1.17, -2.15], "O212": [2.76, -1.44, -0.76], "Ga21": [-0.62, 3.08, -0.74], "O113": [1.53, -2.56, 1.51], "Zn41": [-2.93, 1.74, 0.67], "O257": [-2.12, -2.68, 0.68], "O85": [-1.54, 3.06, 0.82], "O114": [0.59, -3.51, -0.93], "O112": [1.76, 0.32, -3.25], "Ga11": [-3.45, -1.48, 0.25], "O117": [-1.08, -1.74, 3.21], "O95": [-2.11, -1.98, -2.59], "In23": [2.43, -3.56, -0.18], "Hf178": [0.75, -2.65, 3.4], "Zn60": [1.98, 3.77, 1.03], "O196": [1.37, -2.47, -3.42], "O213": [-0.07, 4.79, -0.16], "Ga2": [4.63, -1.7, -1.08], "O91": [4.09, -3.06, 1.16], "Hf161": [-1.09, 4.8, 1.87], "Ga33": [0.26, -5.14, -1.62], "Hf147": [4.39, -4.88, 1.88], "O64": [-3.44, 2.95, 5.62], "O136": [-5.19, 4.04, 3.06], "O89": [-5.19, -4.13, 3.21], "Hf173": [-3.79, 5.28, 3.84]}, "end, those over 0.1 Å from the start": {"H263": [0.19, -0.13, -0.52], "O261": [-0.16, 1.27, 0.46], "O227": [0.0, -0.75, -1.26], "H262": [-1.01, 0.8, 0.54], "Zn51": [-1.1, -2.83, -0.88], "Zn57": [0.89, 1.0, 2.26], "O191": [-2.58, 0.15, -0.23], "O237": [2.43, 0.74, 1.06], "In26": [-1.8, 0.18, -2.19], "Ga12": [1.63, -1.15, -2.16], "O212": [2.78, -1.43, -0.75], "Ga21": [-0.57, 2.85, -0.58], "O113": [1.59, -2.53, 1.52], "Zn41": [-3.04, 1.85, 0.69], "O257": [-2.17, -2.74, 0.69], "O85": [-1.9, 3.41, 0.67], "O114": [0.56, -3.72, -0.67], "O112": [1.77, 0.33, -3.25], "Ga11": [-3.35, -1.4, 0.27], "O117": [-1.16, -1.73, 3.21], "O95": [-2.06, -1.96, -2.56], "In23": [2.47, -3.54, -0.17], "Hf178": [0.69, -2.59, 3.35], "Zn60": [1.9, 3.89, 0.96], "O196": [1.37, -2.52, -3.29], "Ga29": [-0.97, 2.82, -3.53], "O213": [0.2, 4.53, -0.08], "Ga2": [4.68, -1.67, -1.03], "O91": [4.17, -2.93, 1.11], "Hf161": [-1.19, 4.81, 1.91], "Ga33": [0.31, -5.29, -1.53], "Hf147": [4.53, -4.72, 1.86], "O64": [-3.47, 2.95, 5.64], "O136": [-5.35, 4.23, 2.98], "O89": [-5.1, -3.97, 3.22], "Hf173": [-3.84, 5.29, 3.87]}}, "run_times": ["r²SCAN relaxation in our DFT code (260 atoms): 227 s on 16 vCPUs (AMD EPYC).", "r²SCAN single point with a search for lower states in our DFT code, 4 runs (260 to 263 atoms): 201 to 314 s each on 32 vCPUs (AMD EPYC, Intel Xeon).", "sketches of the reaction's routes from a model of springs: 4 s on 2 vCPUs (AMD EPYC).", "searches for saddles and their ends with a learned potential, and not DFT (263 atoms): 39 s on one shared H100.", "r²SCAN single point in our DFT code, 3 runs (263 atoms): 96 to 166 s each on 16 vCPUs (AMD EPYC, Intel Xeon).", "r²SCAN relaxation of a reaction's end in our DFT code, 6 runs (263 atoms): 244 to 684 s each on 16 vCPUs (AMD EPYC).", "r²SCAN elastic band in our DFT code (263 atoms): 2,071 s on 32 vCPUs (Intel Xeon).", "HSE06 relaxation in our DFT code (260 atoms): 405 s on 32 vCPUs (AMD EPYC).", "HSE06 single point with a search for lower states in our DFT code (260 atoms): 1,134 s on 32 vCPUs (AMD EPYC).", "HSE06 relaxation of a reaction's end in our DFT code, 2 runs (263 atoms): 28 to 54 s each on one H200.", "HSE06 elastic band in our DFT code (263 atoms): 187 s on one H200.", "HSE06 single point with a search for lower states in our DFT code, 3 runs (263 atoms): 63 to 70 s each on one H200.", "HISS single point with a search for lower states in our DFT code, 3 runs (263 atoms): 89 to 122 s each on one H200.", "HISS single point with a search for lower states in our DFT code (260 atoms): 1,857 s on 32 vCPUs (Intel Xeon).", "RPBE single point with a search for lower states in our DFT code, 4 runs (260 to 263 atoms): 110 to 165 s each on 32 vCPUs (AMD EPYC, Intel Xeon).", "r²SCAN+rVV10 single point with a search for lower states in our DFT code, 4 runs (260 to 263 atoms): 167 to 281 s each on 32 vCPUs (AMD EPYC, Intel Xeon).", "r²SCAN displacements of hydrogen in our DFT code, 3 runs (263 atoms): 386 to 532 s each on 16 vCPUs (AMD EPYC, Intel Xeon)."]}